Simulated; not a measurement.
{"formula": "Y8Si3Te4S", "space_group": "R-3m", "property": "optical response and colour of a metal", "method": {"name": "r²SCAN+rVV10", "program": "dft", "known_error": "In our tests on 21 metals, its reflectance near 633 nm missed the measured one by 4 percentage points in the median, but by 19 to 28 in copper, TiN and AuAl₂, and in an earlier test by 38 in VN."}, "notes": ["The spectrum is that of independent particles, without local fields or spin–orbit coupling. The free electrons' damping isn't calculated, but taken as 0.1 eV. The transitions between bands are smeared by 0.1 eV, and their lifetimes, which would smooth peaks and dips, are left out.", "A reflectance is a flat surface's at normal incidence, and the colour is that of its mirror reflection in daylight. They and ε are means over polarisations. The film is free-standing and has that mean ε, and the sunlight is AM1.5G. The sphere is far smaller than the wavelength, and a value for a range is a mean over photon energy.", "The lowest plasmon is taken as the first energy at which ε₁ rises through zero with an ε₂ under 2, or under 5 if that zero is sharp. The strongest peak of energy loss can lie far higher."], "structure": {"cell": {"a": 8.355, "c": 21.124}, "sites": [["Y", "6c", 0, 0, 0.24], ["Y", "18h", 0.1646, 0.8354, 0.0944], ["Si", "9d", 0.5, 0, 0.5], ["Te", "3a", 0, 0, 0], ["Te", "9e", 0.5, 0, 0], ["S", "3b", 0, 0, 0.5]], "relaxed_in": "r²SCAN+rVV10", "starting_structure": "a calculated one from the Alexandria database"}, "values": {"unscreened_plasma_energy_of_free_electrons_eV": 3.25, "least_unscreened_plasma_energy_over_polarisations_eV": 2.79, "polarisation_of_plasmon_and_onset": "across c", "lowest_plasmon_eV": 0.91, "interband_onset_eV": null, "width_of_clear_window_above_plasmon_eV": 0.0, "reflectance_percent": {"450 nm": 32, "550 nm": 33, "633 nm": 37, "650 nm": 38}, "permittivity_at_633_nm": {"ε1": 5.5, "ε2": 10}, "interband_ε2": {"0.5 eV": 3.3, "0.75 eV": 1.1, "1 eV": 2.6, "1.25 eV": 6.8, "1.5 eV": 9.1, "2 eV": 9.9, "3 eV": 7.5, "5 eV": 9.3}, "colour_CIELAB": {"L*": 65, "a*": 2, "b*": 3, "C*": 3}, "sunlight_absorbed_by_an_opaque_piece_percent": 63, "daylight_through_a_10_nm_film_percent": 43, "width_of_hyperbolic_range_eV": 0.02, "absorption_of_a_small_sphere_in_water_um2_per_um3": {"400 to 700 nm": 15, "700 to 1350 nm": 6.2}, "mean_interband_ε2_from_800_to_2500_nm": 4.3}, "ground_state": {"method": "r²SCAN+rVV10", "program": "dft", "energy_above_hull_meV_per_atom": 5, "magnetic_order": "none"}, "notes_on_the_results": {"notes": ["The free electrons' plasma energy is 3.25 eV (3.5 across c and 2.8 along c). The plasmon is given for light polarised across c, where the crystal conducts best. With the transitions between bands, the lowest plasmon lies at 0.91 eV, where that polarisation's ε₁ rises through zero and ε₂, with the free electrons' part, is 3.6. With such a loss a zero counts only if its width is under a fifth of its energy, and this one's width is 0.15 eV, which depends on the assumed damping. By axis, the lowest plasmons are: 0.91 eV across c and 0.77 eV along c.", "Up to 8 eV, the mean ε₂ of the transitions between bands has local peaks of 11 at 1.8 eV and 9.7 at 4.8 eV. For light polarised across c, the ε₂ of the transitions between bands is already over 1 at 0.3 eV, the lowest energy that is looked at, so no onset is given. It is over 1 at the plasmon, so no clear window, in which it would stay under 1, opens there.", "At 633 nm, depending on the polarisation, it reflects 37% across c and 39% along c, a contrast of 2 points.", "Between 0.5 and 5 eV, a small sphere of it in water absorbs with its most prominent peak at 0.84 eV, where its cross-section for each volume is 19 μm² per μm³ and ε is −3.7 + 3.5i for the polarisation that absorbs most. By 5 eV that cross-section has risen further, to 42. The sphere's plasmon needs ε₁ near −3.5 and a small ε₂.", "From 5.53 eV to 5.96 eV, ε₁ is negative for one polarisation and positive for another, and that is the widest of several such stretches. But to count as hyperbolic it has to be larger in size than ε₂ in both, and no such range is 0.05 eV wide. Within that stretch it comes nearest at 5.64 eV, where ε is −1.0 + 9.1i across c and 0.89 + 8.0i along c."]}, "run_times": {"this_property": ["r²SCAN+rVV10 single point with independent-particle optics (16 atoms, 162 k-points, 81-point k-mesh for the optics, 244 bands, k·p interpolation between the k-points): 52 s on 16 vCPUs (AMD EPYC)."]}}